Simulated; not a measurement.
{"formula": "AuSiTe", "space_group": "C2/m", "property": "orbital make-up of the electronic states", "method": {"name": "r²SCAN+rVV10, with Löwdin's projections of the states", "program": "our DFT code", "known_error": "In our tests on 61 crystals, our DFT code and VASP agreed within 0.05 eV on a centre and 1 point on a share nine times in ten, but another choice of orbitals often changes a share by 10 to 60% of itself, and typically moves a centre by 0.1 eV, or by 0.3 for an early metal's d and 0.7 for a metal's p."}, "notes": ["Our DFT code projects the states on free atoms' orbitals, made orthogonal by Löwdin's method, and our own script averages over energy, so counts and shares are approximate.", "A shell's centre is the mean energy of the middle 80% of its filled states, over all its element's atoms, and its marks are the means around their 10% and 90% points. Its count includes its share of the bonds, so a formally empty shell has one too.", "Energies are from the Fermi level, and states are counted down to −12 eV, or −17 for Si 3p, Te 5s and Te 5p. A shell may have gaps between its marks, so its centre is a mean and needn't be a level. Weight in a distant band can pull a mark far out, and the centre too.", "Densities of states are of both spins, and are converged to about 5%, except beside narrow peaks and in dips. Those at the Fermi level are averaged over about 0.1 eV, so beside a steep edge they take in its tail.", "The rest of the states lies in shells that aren't named, such as most elements' outer s, or in no orbital, as between the atoms. Most metals' empty p shells aren't projected on, so their neighbours' counts and shares take in part of that weight.", "These states are calculated without spin–orbit coupling, which would split Au 5d and Te 5p."], "structure": {"cell": {"a": 11.581, "b": 3.179, "c": 9.44, "beta": 123.65}, "sites": [["Au", "4i", 0.2193, 0, 0.3363], ["Si", "4i", 0.1121, 0, 0.6222], ["Te", "4i", 0.0643, 0, 0.8568]], "relaxed_in": "r²SCAN+rVV10", "starting_structure": "a calculated one from the Alexandria database"}, "values": {"filled_shells": {"Au 5d": {"electrons_per_atom": 9.6, "centre_eV": -5.13, "lower_mark_eV": -6.6, "upper_mark_eV": -3.4}, "Si 3p": {"electrons_per_atom": 2.8, "centre_eV": -4.48, "lower_mark_eV": null, "upper_mark_eV": -1.2}, "Te 5s": {"electrons_per_atom": 1.9, "centre_eV": -11.61, "lower_mark_eV": -13.1, "upper_mark_eV": -6.1}, "Te 5p": {"electrons_per_atom": 4.2, "centre_eV": -3.34, "lower_mark_eV": -6.5, "upper_mark_eV": -1.1}}, "states_at_the_fermi_level_per_eV_per_atom": 0.29, "mean_states_per_eV_per_atom_in_ranges_from_the_fermi_level": {"−1.5 to 0 eV": 0.31, "−0.3 to 0 eV": 0.3, "0 to 0.3 eV": 0.28, "0 to 1.5 eV": 0.28}, "shares_at_the_fermi_level_percent": {"Te 5p": 33, "Si 3p": 31, "Au 5d": 12, "Te 5s": 2, "the rest": 22}, "states_at_the_fermi_level_per_eV_per_atom_of_its_element": {"Au 5d": 0.1, "Si 3p": 0.28, "Te 5s": 0.015, "Te 5p": 0.29}}, "ground_state": {"method": "r²SCAN+rVV10", "program": "our DFT code", "energy_above_hull_meV_per_atom": 64, "magnetic_order": "none"}, "notes_on_the_results": {"notes": ["Part of Si 3p lies far down, among the s bands, which pull its lower mark down to −9.2 eV, so that isn't given as a value.", "Within 1.5 eV of the Fermi level the density of states, per eV and atom and averaged over about 0.1 eV, is highest (0.45) at the lower end of that range. Within 1.5 eV of the Fermi level it is lowest (0.23) at −0.90 eV."]}, "run_times": {"this_property": ["Our DFT code, r²SCAN+rVV10 single point with density of states (6 atoms, 12×12×12 k-mesh, 22×22×22 k-mesh for the density of states): 88 s on 16 vCPUs (AMD EPYC)."]}}